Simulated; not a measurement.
{"formula": "MoSeS3Cl", "space_group": "P-1", "property": "refractive index and optical absorption", "method": {"name": "r²SCAN+rVV10 by independent particles, moved to HSE06's gap, without excitons, local fields, phonons or spin–orbit coupling", "program": "dft", "known_error": "In our tests on 54 crystals with direct gaps over 1.2 eV, it missed the refractive index measured below the gap by 3% on average, while Abbe numbers were about a quarter too high, and absorption near the edge was often only half the measured."}, "notes": ["Local fields would lower the index and the absorption most for light polarised perpendicular to its chains.", "The onsets share the error of HSE06's gap. We have no test on such crystals, and in our tests on other compounds of early transition metals HSE06 was usually wider than the measured gap, mostly an edge of absorption, by 0.4 to 1.0 eV.", "Coordinates of k are in the reciprocal axes of the conventional cell.", "The remaining notes are on the crystal's structure and ground state.", "The gap in r²SCAN+rVV10 is typically 20 to 30% too narrow, by our tests."], "structure": {"cell": {"a": 6.158, "b": 7.326, "c": 7.001, "alpha": 112.76, "beta": 100.2, "gamma": 104.76}, "sites": [["Mo", "2i", 0.2237, 0.4991, 0.0001], ["Se", "2i", 0.1327, 0.7115, 0.3394], ["S", "2i", 0.0205, 0.6696, 0.8394], ["S", "2i", 0.4002, 0.2118, 0.9314], ["S", "2i", 0.4654, 0.547, 0.7624], ["Cl", "2i", 0.256, 0.0779, 0.3896]], "relaxed_in": "r²SCAN+rVV10", "starting_structure": "a calculated one from the Open Quantum Materials Database"}, "values": {"refractive_index_at_long_wavelengths": 2.8, "electronic_permittivity": 7.82, "refractive_index_at_589_nm": 3.11, "refractive_index_at_589_nm_by_polarisation": {"at 12° from c": 2.72, "nearly perpendicular to the ac plane": 3.25, "at 4° from a": 3.32}, "birefringence_at_long_wavelengths": 0.401, "birefringence_at_589_nm": 0.595, "abbe_number": null, "onset_of_direct_absorption_at_1_per_μm_eV": 2.5, "onset_above_band_gap_eV": 0.32, "onset_of_direct_absorption_at_10_per_μm_eV": 2.85, "direct_absorption_at_589_nm_per_μm": 0, "efficiency_of_an_ideal_solar_cell_0.5_μm_thick_by_direct_absorption_percent": 10.7}, "ground_state": {"method": "r²SCAN+rVV10", "program": "dft", "energy_above_hull_meV_per_atom": 53, "magnetic_order": "none"}, "notes_on_the_results": {"notes": ["Every transition is moved up by 0.63 eV, which makes the least direct gap 2.48 eV, as in HSE06. The band gap in HSE06 is 2.18 eV, and without phonons nothing is absorbed between the two.", "The transition across r²SCAN+rVV10's least direct gap, at a point near k = (0.55, 0.18, −0.41), is weak: its Kane energy 2|p|²/m is 0.22 eV, as a mean over polarisations. The first transition at that point whose mean Kane energy is 1 eV or more lies 0.62 eV higher.", "Some polarisation reaches 1 per μm at 2.48 eV, and at 2.75 eV all of them do, a spread of 0.27 eV. The first polarisation lies at 16° from a and the last nearly perpendicular to the ab plane, 85° apart.", "Up to 9 eV, the mean ε₂, smoothed by 0.1 eV, has peaks of 11 at 4.3 eV and 11 at 5.7 eV.", "The mean index rises by 0.4599 from 656 to 486 nm, for an Abbe number of 4.6, which doesn't count, since the crystal absorbs at or near those wavelengths.", "Sunlight (AM1.5G) offers 11.0 mA/cm² above the band gap of 2.18 eV, of which a film 500 nm thick on a mirror, with no reflection at its front, absorbs 6.2 by direct transitions. With only the radiative loss of a perfect absorber with that gap, a film's efficiency would be 10.7%."]}, "run_times": {"this_property": ["HSE06 single point with band energies (12 atoms, 36 k-points, bands at 9 k-points): 41 s on 16 vCPUs (Intel Xeon).", "r²SCAN+rVV10 single point with independent-particle optics (12 atoms, 80 k-points, 116 bands, k·p interpolation between the k-points): 24 s on 16 vCPUs (Intel Xeon).", "r²SCAN+rVV10 single point with independent-particle optics (12 atoms, 80 k-points, 1 k-point for the optics, 31 empty bands): 23 s on 16 vCPUs (Intel Xeon).", "Together these used 23 vCPU-minutes."]}}